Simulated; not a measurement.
{"formula": "TiFe", "space_group": "Pm-3m", "property": "the elastic constants, and the bulk, shear and Young's moduli", "method": {"name": "small strains, starting from the crystal as relaxed in rev-vdW-DF2", "program": "VASP 6.6.1", "run_in": "rev-vdW-DF2", "as_run": ["VASP strained the relaxed crystal, in rev-vdW-DF2."], "in_general": "The cell is strained slightly along each independent direction, its atoms are relaxed, and the elastic constants are read from the stresses, in the ground state's own method and magnetic order. The moduli are Hill's means for a dense polycrystal at 0 K. They say how a perfect crystal gives at first, and nothing of when it yields or breaks. Our DFT code, VASP or ABINIT gives the forces and stresses, and our own scripts fit the constants to them. Outside our DFT code they also relax the atoms, and they correct VASP's stress for its cutoff."}, "notes": ["VASP strained the relaxed crystal, in rev-vdW-DF2."], "structure": {"cell": {"a": 2.933}, "sites": [["Ti", "1a", 0, 0, 0], ["Fe", "1b", 0.5, 0.5, 0.5]], "relaxed_in": "rev-vdW-DF2", "starting_structure": "a measured one from the Crystallography Open Database"}, "values": {"bulk_modulus_in_GPa": 203, "shear_modulus_in_GPa": 99, "Young's_modulus_in_GPa": 256}, "notes_on_the_results": {"notes": ["Elastic constants in GPa (atoms relaxed under strains of about 2%): C₁₁ = 401, C₁₂ = 104, C₄₄ = 75.6.", "A polycrystal, by Hill's mean: bulk modulus 203 GPa, shear modulus 99.4 GPa, Young's modulus 256 GPa, Poisson's ratio 0.29."]}, "run_times": {"this_calculation": ["The learned potential PET-OMat, finite-difference Hessian to precondition DFT's relaxation, 2 runs (2 atoms): 1 s each on 4 vCPUs (Intel Xeon).", "VASP, rev-vdW-DF2 relaxation in a fixed cell for the elastic constants, 2 runs (2 atoms, 28×28×28 k-mesh, 1 step): 3.6 to 5.3 min each on 16 vCPUs (AMD EPYC).", "Together these used 2.4 vCPU-hours."]}}